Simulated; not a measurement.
{"formula": "Ba2In15Sn2", "space_group": "R-3m", "property": "Mössbauer parameters", "of": {"nucleus": "119Sn"}, "method": {"name": "r²SCAN", "program": "dft", "known_error": "In our tests its isomer shifts missed 27 measured ones by 0.12 mm/s on average, and its splittings were typically a quarter off, and too large for tin(II)."}, "notes": ["The parameters are for atoms at rest. Velocities are for the γ ray of 23.87 keV. The splitting has the sign of eQVzz, for the excited level's tabulated quadrupole moment Q of −132 mb (Stone, IAEA, INDC(NDS)-0833, 2021).", "The isomer shift is against CaSnO₃ or SnO₂, from the density at the nucleus by a straight line that is fitted to the measured shifts of 27 sites. How well it ranks similar crystals hasn't been tested.", "Spin–orbit coupling is left out, which can move the gradients at and beside In and Sn. In our tests it moved some heavy elements' by next to nothing, and Bi's in Bi₂Se₃ by over half.", "The remaining notes are on the crystal's structure and ground state.", "r²SCAN puts grey tin, the reference for Sn, about 0.1 eV per atom too far below white tin, the metal (against the real difference in Mehl et al., arXiv:2010.07168). So a metal's formation energy can be about 0.1 eV too high for each Sn atom, as our fit to measured intermetallics also finds, with a wide scatter. That changes its energy above the hull only where elemental Sn is a competing phase."], "values": {"sites": {"Sn": {"isomer_shift_mm_per_s": 2.97, "quadrupole_splitting_mm_per_s": 0.29, "Vzz_1e21_V_per_m2": -3.46, "asymmetry": 0, "Vzz_axis": "along c"}}}, "structure": {"cell": {"a": 10.598, "c": 16.85}, "sites": [["Ba", "6c", 0, 0, 0.3397], ["In", "9d", 0.5, 0, 0.5], ["In", "18f", 0.2871, 0, 0], ["In", "18h", 0.1616, 0.8384, 0.4734], ["Sn", "6c", 0, 0, 0.1084]], "relaxed_in": "r²SCAN", "starting_structure": "a calculated one from the Alexandria database"}, "ground_state": {"method": "r²SCAN", "program": "dft", "energy_above_hull_meV_per_atom": 93, "magnetic_order": "none"}, "notes_on_the_results": {"notes": ["At Sn, a coarser mesh of k-points changes the quadrupole splitting by 0.03 mm/s.", "By Löwdin's projections, Sn's valence shell holds 1.64 s and 2.21 p electrons, of which the p orbital along the axis of Vzz holds 0.78 electrons, and the two across it 0.71 each on average. These counts move charge from anions to cations, so they compare only between sites with like neighbours, and to about 0.03 electron. In our tests an imbalance of under 0.2 electron followed the gradient poorly. In a few test crystals an s electron was worth about +3.6 mm/s of shift, and a p electron −0.4."]}, "run_times": {"this_property": ["r²SCAN single point with electric field gradients, 2 runs (19 atoms): 8 s (175 k-points) and 12 s (400 k-points) on 16 vCPUs (AMD EPYC).", "r²SCAN single point (19 atoms, 175 k-points): 37 s on 16 vCPUs (Intel Xeon).", "Together these used 15 vCPU-minutes."]}}